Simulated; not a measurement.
{"formula": "BiCu2F6", "space_group": "C2/m", "property": "relaxed structure and formation energy", "method": {"name": "r²SCAN", "program": "dft", "known_error": "On oxides and halides in our tests, it missed measured formation enthalpies by 0.07 eV per atom and volumes by 1% on average. Its competing phases and elements may have used any of our builds. Put on one zero, their energies agreed within 0.13 meV per atom in nine of ten, but about one magnetic run in fifty ended in another state."}, "notes": ["A learned potential took the relaxation's first steps, and DFT finished it. No distortion of lower symmetry was looked for, except any that an order of spins or orbitals brings, so the crystal may be unstable against one.", "The values with spin–orbit coupling rest on a further run, with no atom moved and the spins started along c. All the others leave it out. In our tests on four compounds of Pb, formation energies lay 0.12 eV per atom below measured enthalpies on average without the coupling, and 0.03 below with it.", "The hull is built from a list of measured and predicted phases of these elements, in the same method. Most of those were relaxed by a learned potential and then loosely by DFT, which in a few left the potential's cell as it was.", "In our tests the cohesive energies of 22 transition metals missed by 0.4 eV per atom on average, and a compound carries its elements' errors in proportion.", "Without spin–orbit coupling, which lowers free atoms of Tl, Pb, Bi and Po, the cohesive energy is too high.", "The states at the Fermi level are averaged over about 0.1 eV.", "A label such as F1 counts that element's sites, in the structure's order.", "The formation energy is relative to rhombohedral Bi, fcc Cu and F₂ molecules.", "Our list of phases has no other structure of this formula, so none was compared.", "Without a U, r²SCAN can turn an insulating oxide or halide with moments into a metal.", "r²SCAN can give a metal moments that are too large, or that the real one lacks, and can choose the wrong order."], "caution": "Some of these results are doubtful; see the notes after them.", "values": {"formation_energy_eV_per_atom": -1.977, "energy_above_hull_meV_per_atom": 100, "cohesive_energy_eV_per_atom": 3.68, "band_gap_eV": 0.0, "states_at_fermi_level_per_eV_per_atom": 0.34, "unenhanced_sommerfeld_coefficient_mJ_per_K2_per_mol_of_atoms": 0.8, "density_g_per_cm3": 5.83, "volume_Å3_per_atom": 14.23, "magnetic_order": "ferromagnetic", "kind_of_order_is_decided_in_this_method": false, "net_moment_μB_per_formula_unit": 1.0, "formation_energy_with_spin_orbit_eV_per_atom": -1.912, "band_gap_with_spin_orbit_eV": 0.0, "states_at_fermi_level_with_spin_orbit_per_eV_per_atom": 0.35, "dimensions_of_bonding": 3, "is_polar": false, "nearest_neighbours_Å": {"Cu–F": 1.95, "Bi–F": 2.29}, "neighbours": {"Bi": "8 F (2 at 2.29, 4 at 2.39 and 2 at 2.45 Å) [BiF₈ cube]", "Cu": "6 F (5 at 1.95 to 2.24 and 1 at 2.67 Å)", "F1": "2 Cu at 1.95 and 2.24 Å and 1 Bi at 2.29 Å", "F2": "3 Cu (2 at 2.07 and 1 at 2.67 Å, the nearest two 152° apart) and 1 Bi at 2.45 Å", "F3": "1 Cu at 1.97 Å and 2 Bi at 2.39 Å"}, "shortest_distances_of_other_pairs_Å": {"Cu–Cu": 3.2, "Bi–Cu": 3.51}, "lowest_mixture_of_other_formulas": [{"formula": "CuF2", "space_group": "P2_1/c", "share_of_atoms": 0.5, "formation_energy_eV_per_atom": -1.833, "structure_is_from": "the Materials Project"}, {"formula": "BiF3", "space_group": "Pnma", "share_of_atoms": 0.444, "formation_energy_eV_per_atom": -2.612, "structure_is_from": "the Materials Project"}, {"formula": "Cu", "share_of_atoms": 0.056}], "energy_above_that_mixture_meV_per_atom": 100}, "structure": {"cell": {"a": 10.885, "b": 4.017, "c": 7.294, "beta": 126.56}, "sites": [["Bi", "2a", 0, 0, 0], ["Cu", "4i", 0.1805, 0, 0.6238], ["F", "4i", 0.0045, 0, 0.6906], ["F", "4i", 0.2648, 0, 0.3468], ["F", "4i", 0.3627, 0, 0.9454]], "relaxed_in": "r²SCAN", "before_relaxation": {"source": "a calculated one from the Alexandria database", "space_group": "C2/m", "cell": {"a": 11.168, "b": 4.06, "c": 7.389, "beta": 127.14}, "sites": [["Bi", "2a", 0, 0, 0], ["Cu", "4i", 0.1803, 0, 0.6274], ["F", "4i", 0.0025, 0, 0.6898], ["F", "4i", 0.263, 0, 0.3407], ["F", "4i", 0.3659, 0, 0.9479]]}}, "notes_on_the_results": {"notes": ["Through its 8 F, Bi shares edges with 2 Bi and 6 Cu, and corners with 2 Cu. Through its 6 F, Cu shares edges with 3 Bi and 3 Cu, and corners with 1 Bi and 2 Cu (Cu–F–Cu 152°).", "The magnetic order is undecided, since the lowest states are too close to rank with confidence."]}, "run_times": {"relaxation_and_ground_state": ["The learned potential PET-MAD, first guess at the structure, which DFT may not use (9 atoms): 9 s on 4 vCPUs (AMD EPYC).", "r²SCAN single point, 7 runs (9 atoms): from 11 s (80 k-points, spin-polarised) to 30 s (240 k-points, spin-polarised, light settings) on 4 vCPUs (AMD EPYC), summing to 2.1 min.", "r²SCAN single point, 14 runs (spin-polarised): from 8 s (18 atoms, 120 k-points, light settings) to 24 s (36 atoms, 64 k-points, light settings) on 16 vCPUs (AMD EPYC), summing to 3.2 min.", "r²SCAN relaxation (9 atoms, 300 k-points, spin-polarised, 7 steps): 18 s on 16 vCPUs (AMD EPYC).", "r²SCAN single point with band energies, 3 runs (9 atoms, 768 k-points, spin-polarised): from 16 s (bands at 20 k-points) to 30 s (bands at 477 k-points) on 16 vCPUs (AMD EPYC), summing to 72 s.", "r²SCAN single point with density of states (9 atoms, 144 k-points, 1,152-point k-mesh for the density of states, spin-polarised): 14 s on 16 vCPUs (AMD EPYC).", "r²SCAN+SOC single point with density of states (9 atoms, 144 k-points, 1,152-point k-mesh for the density of states): 81 s on 16 vCPUs (AMD EPYC).", "Together these used 1.8 vCPU-hours."]}}